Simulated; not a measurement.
{"formula": "GdAuIn", "space_group": "P-62m", "property": "electric field gradients and quadrupole couplings", "method": {"name": "r²SCAN", "program": "dft", "known_error": "These runs use the DFT code's usual PAW data, as the ground state did."}, "notes": ["The gradients are for atoms at rest. Vzz is the tensor's principal value of largest size. A coupling is the size of eQVzz/h, for the isotope's tabulated quadrupole moment Q (Stone, IAEA, INDC(NDS)-0833, 2021). A site's number counts its element's sites in the structure's order.", "Spin–orbit coupling is left out, which can move the gradients at and beside Gd, Au and In. In our tests it moved some heavy elements' by next to nothing, and Bi's in Bi₂Se₃ by over half.", "The gradient at Gd is less sure than the known error says: in our tests on three metals, Gd's was 0.4 to 1.6 times the measured one.", "The remaining notes are on the crystal's structure and ground state.", "r²SCAN can choose the wrong magnetic order in a metal."], "caution": "Some of these results are doubtful; see the notes after them.", "values": {"sites": {"Gd": {"Vzz_1e21_V_per_m2": -5.76, "asymmetry": 0.94, "isotope": "155Gd", "quadrupole_coupling_size_MHz": 177, "highest_NQR_line_MHz": 101}, "Au1": {"Vzz_1e21_V_per_m2": 9.17, "asymmetry": 0.08, "Vzz_axis": "along c", "isotope": "197Au", "quadrupole_coupling_size_MHz": 121, "highest_NQR_line_MHz": 60.7}, "Au2": {"Vzz_1e21_V_per_m2": 21.5, "asymmetry": 0.04, "Vzz_axis": "along c", "isotope": "197Au", "quadrupole_coupling_size_MHz": 284, "highest_NQR_line_MHz": 142}, "In": {"Vzz_1e21_V_per_m2": -5.63, "asymmetry": 0.18, "isotope": "115In", "quadrupole_coupling_size_MHz": 105, "highest_NQR_line_MHz": 17.5}}}, "structure": {"cell": {"a": 7.729, "c": 4.05}, "sites": [["Gd", "3f", 0.4074, 0, 0], ["Au", "1a", 0, 0, 0], ["Au", "2d", "1/3", "2/3", 0.5], ["In", "3g", 0.7427, 0, 0.5]], "relaxed_in": "r²SCAN", "starting_structure": "a measured one from the Crystallography Open Database"}, "ground_state": {"method": "r²SCAN", "program": "dft", "energy_above_hull_meV_per_atom": 0, "magnetic_order": "antiferromagnetic", "kind_of_order_is_decided_in_this_method": false}, "notes_on_the_results": {"notes": ["At Au1, a coarser mesh of k-points changes the gradient by 7%.", "By Löwdin's projections in the DFT code, Au1's d orbitals hold 9.55 electrons, and dxy + dx²−y² − (dxz + dyz)/2 − dz² is +0.01, with z along the axis of Vzz; Au2's d orbitals hold 9.54 electrons, and dxy + dx²−y² − (dxz + dyz)/2 − dz² is −0.01, with z along the axis of Vzz. These counts move charge from anions to cations, so they compare only between sites with like neighbours, and to about 0.03 electron. A positive imbalance makes Vzz more positive, but uneven p orbitals, which aren't counted, often outweigh it.", "The gradient at Au1 and Au2 is less sure than the known error says. Those of linear gold(I) were 11 to 38% too small, and those of square-planar gold(III) up to 1.9 mm/s off, most of all where the measured one is near zero.", "At Gd and In, a coarser mesh of k-points may change the gradient by up to a quarter, or by 0.04 × 10²¹ V/m² where it is small.", "The gradients are those of the magnetic state, whose order, uneven filling of the orbitals or slight distortion can give a site a gradient or an asymmetry that the structure's symmetry forbids. Where it makes a site's atoms differ, the largest is given. Vzz runs from −5.63 to −5.27 at In. An NQR line leaves out the hyperfine field of that order, which would split it.", "Where the asymmetry is near 1, Vzz's sign and axis say little."]}, "run_times": {"this_property": ["r²SCAN single point with electric field gradients (18 atoms, 480 k-points, spin-polarised): 12 min on 16 vCPUs (Intel Xeon).", "r²SCAN single point with electric field gradients on a coarser k-mesh as a check (18 atoms, 240 k-points, spin-polarised): 2.7 min on 16 vCPUs (Intel Xeon).", "r²SCAN single point (18 atoms, 240 k-points, spin-polarised): 3.1 min on 16 vCPUs (AMD EPYC).", "Together these used 4.7 vCPU-hours."]}}